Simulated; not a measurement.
{"formula": "MgPdTeO6", "space_group": "P-31c", "property": "spin–orbit splittings at the band edges", "method": {"name": "r²SCAN with spin–orbit coupling", "program": "dft", "known_error": "In our tests on 11 semiconductors with no atom heavier than tellurium, r²SCAN's split-off energies were typically 5% under the measured ones (in Carrier and Wei, arXiv:cond-mat/0403409), while its gaps are usually too narrow, and its spin splittings have had only one test against measurement (Sakano et al., arXiv:1205.3005)."}, "notes": ["The bands, and so the gap, were made self-consistent with spin–orbit coupling, with no atom moved.", "The crystal has an inversion, which with time reversal keeps every level twofold, so no band's spins are split.", "Coordinates of k are in the reciprocal axes of the conventional cell.", "The remaining notes are on the crystal's structure and ground state.", "In our tests on compounds of Rh, Ir, Pd, Pt or Au with oxygen or a halogen, the gap in r²SCAN was typically 30 to 50% narrower than HSE06's, which may itself be too wide."], "structure": {"cell": {"a": 5.081, "c": 9.034}, "sites": [["Mg", "2b", 0, 0, 0], ["Pd", "2c", "1/3", "2/3", 0.25], ["Te", "2d", "2/3", "1/3", 0.25], ["O", "12i", 0.0089, 0.3551, 0.6326]], "relaxed_in": "r²SCAN", "starting_structure": "a calculated one from the Alexandria database"}, "values": {"r²SCAN_gap_without_the_coupling_eV": 2.08, "r²SCAN_gap_with_the_coupling_eV": 2.08, "valence_top_at": "near k = (0.56, −0.14, 0.39)", "conduction_bottom_at": "near k = (0.22, 0.22, 0.39)", "valence_spin_splitting_meV": 0, "valence_spin_splitting_coefficient_α_eV_Å": 0, "conduction_spin_splitting_meV": 0, "conduction_spin_splitting_coefficient_α_eV_Å": 0}, "ground_state": {"method": "r²SCAN", "program": "dft", "energy_above_hull_meV_per_atom": 0, "magnetic_order": "none"}, "notes_on_the_results": {"notes": ["Without the coupling, neither edge is a threefold level that lies clear of the other bands, so no split-off energy is given."]}, "run_times": {"this_property": ["r²SCAN+SOC single point with band energies (18 atoms, 48 k-points, with a search for the band edges over many further k-points): 12 s on 16 vCPUs (AMD EPYC)."]}}